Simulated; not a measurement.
{"formula": "MgH2Se2O8", "space_group": "P2_1/c", "property": "band gap under pressure", "method": {"name": "r²SCAN, from cells of slightly less and more volume with the shape and atoms relaxed, at 0 K", "program": "dft", "known_error": "In our tests of r²SCAN on nine mostly stiff crystals without moments, the gap's dE/d ln V was on average 1.0 eV from the measured one and its dE/dP 7 meV per GPa, though a soft crystal's error per GPa can be many times that."}, "notes": ["The remaining notes are on the crystal's structure and ground state.", "The gap in r²SCAN is typically 20 to 30% too narrow, by our tests."], "structure": {"cell": {"a": 5.096, "b": 8.629, "c": 8.284, "beta": 118.62}, "sites": [["Mg", "2a", 0, 0, 0], ["H", "4e", 0.4318, 0.0111, 0.6408], ["Se", "4e", 0.3322, 0.6819, 0.2806], ["O", "4e", 0.0505, 0.6295, 0.3068], ["O", "4e", 0.3067, 0.6366, 0.7183], ["O", "4e", 0.3118, 0.5856, 0.0928], ["O", "4e", 0.3458, 0.1468, 0.0419]], "relaxed_in": "r²SCAN", "starting_structure": "a measured one from the Crystallography Open Database"}, "values": {"gap_slope_with_pressure_meV_per_GPa": 46.2, "gap_slope_with_log_volume_eV": -1.37, "least_direct_gap_slope_with_log_volume_eV": -1.37, "hydrostatic_bulk_modulus_GPa": 29.6}, "ground_state": {"method": "r²SCAN", "program": "dft", "energy_above_hull_meV_per_atom": 9, "band_gap_eV": 4.41, "magnetic_order": "none"}, "notes_on_the_results": {"notes": ["With 2% less and more volume (steps of 0.02 in ln V), and the shape and atoms relaxed, the pressure changes by +0.62 and −0.56 GPa, which is a bulk modulus of 29.6 GPa. Each 1% of volume changes a by 0.33%, b by 0.03% and c by 0.56%, and the angles too.", "The r²SCAN gap changes by +27 meV when squeezed and by −28 meV when stretched, so dE/d ln V is −1.37 eV and dE/dP is 46.2 meV per GPa.", "The gap stays direct, so the least direct gap has nearly the same slope."]}, "run_times": {"this_property": ["r²SCAN relaxation in a fixed cell, 7 runs (26 atoms, 120 k-points): from 14 s (2 steps) to 39 s (7 steps) on 16 vCPUs (AMD EPYC), summing to 3.1 min.", "r²SCAN single point with band energies, 3 runs (26 atoms, 36 k-points, bands at 54 k-points): 11 to 13 s each on 16 vCPUs (AMD EPYC), summing to 36 s.", "Together these used 59 vCPU-minutes."]}}